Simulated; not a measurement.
{"formula": "SrAg2SnF8", "space_group": "P2/m", "property": "effective masses", "method": {"name": "r²SCAN without spin–orbit coupling or phonons, as the bare bands' conductivity masses, averaged over each edge's carriers at 300 K", "program": "The DFT code and BoltzTraP2 26.3.1"}, "notes": ["A carrier's mass is the harmonic mean over directions.", "The distance to the next band is the least at one k-point, among the states within 0.1 eV of the edge.", "Spin–orbit coupling on its heavy atoms can change the masses markedly.", "Values are capped at 50 mₑ. A heavier mass is only rough, and the interpolation's noise can make it far too light.", "The remaining notes are on the crystal's structure and ground state.", "r²SCAN puts Cu's and Ag's filled d levels too high, so such a compound's gap is typically 1 to 2 eV too narrow, and can close."], "caution": "Some of these results are doubtful; see the notes after them.", "structure": {"cell": {"a": 4.256, "b": 7.567, "c": 5.656, "beta": 96.45}, "sites": [["Ag", "2i", 0, 0.2464, 0], ["Sr", "1g", 0.5, 0, 0.5], ["Sn", "1h", 0.5, 0.5, 0.5], ["F", "2m", -0.0111, 0, 0.2589], ["F", "2n", 0.0966, 0.5, 0.2908], ["F", "4o", 0.4068, 0.2976, 0.7081]], "relaxed_in": "r²SCAN", "starting_structure": "a calculated one from the Alexandria database"}, "values": {"electron_mass_mₑ": 0.56, "electron_masses_by_direction_mₑ": {"at 5° from the normal to the ab plane": 0.52, "along b": 0.57, "at 5° from a": 0.61}, "electron_density_of_states_mass_mₑ": 0.56, "effective_density_of_conduction_states_at_300_K_per_cm3": 1e+19, "conduction_bottom_at": "Γ", "distance_to_the_next_conduction_band_eV": 2.94, "hole_mass_mₑ": 9.3, "hole_masses_by_direction_mₑ": {"along b": 4.0, "along c": 14, "normal to the bc plane": "over 50"}, "hole_density_of_states_mass_mₑ": 13, "effective_density_of_valence_states_at_300_K_per_cm3": 1.2e+21, "valence_top_at": "Γ", "distance_to_the_next_valence_band_eV": 0.17}, "ground_state": {"method": "r²SCAN", "program": "dft", "energy_above_hull_meV_per_atom": 55, "magnetic_order": "none"}, "notes_on_the_results": {"notes": ["Holes, whose edge lies at Γ: 4.05 mₑ along b, 13.8 along c and 340 normal to the bc plane, with a harmonic mean of 9.31. Their density-of-states mass, with all bands and valleys, is 13.2 mₑ. At the edge's own wavevector, the next band lies 0.33 eV lower. Among the states within 0.1 eV of the edge, that vertical distance falls to about 0.17 eV.", "The gap of these bands, 1.81 eV, is well under HSE06's with spin–orbit coupling, 3.23, so their edges may be other states than the real ones, or have other shapes."], "on_the_method": {"known_error": "We have no test on bands as narrow as its holes', whose masses depend strongly on the functional, and whose real carriers often hop as small polarons."}}, "run_times": {"this_property": ["r²SCAN single point with band energies, 5 runs (12 atoms, 48 k-points): from 7 s (bands at 100 k-points) to 12 s (bands at 320 k-points) on 16 vCPUs (AMD EPYC), summing to 45 s.", "BoltzTraP2, band interpolation and Boltzmann transport (12 atoms, 3 bands, 512 irreducible k-points): 6 s on 4 vCPUs (AMD EPYC).", "Together these used 12 vCPU-minutes."]}}